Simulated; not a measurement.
{"material": "amorphous Al₅₈Mg₂₁Ti₂₁ oxide", "nominal_atomic_percent": {"Al": 23.2, "Mg": 8.4, "O": 60.0, "Ti": 8.4}, "how_its_cells_were_made": "The learned potential PET-MAD-S 1.6 cooled 6 melts of about 102 atoms (starting temperature 3200 to 3600 K) at 71 to 79 K/ps, with its pressure corrected to DFT's, to 45% of their starting temperature, and then to 300 K in a few ps. VASP, in r²SCAN+rVV10 without spin, then relaxed each glass's atoms and volume at 0 K. Springs kept the hot anions from pairing. So fast a quench leaves more disorder than a real glass has, and the composition may really crystallise or unmix.", "cell": "Number 2 of 6. One cell's values scatter about the glass's.", "atoms_in_the_cell": {"Al": 24, "Mg": 8, "O": 62, "Ti": 9}, "structure": {"method": "A learned potential's quench, last relaxed in r²SCAN+rVV10 by our DFT code.", "cubic_cell_side_angstrom": 10.53, "positions_angstrom": {"Al": [[8.58, 2.36, 9.93], [8.25, 5.64, 4.35], [3.15, 9.25, 6.24], [6.11, 7.27, 10.11], [2.84, 5.67, 5.15], [6.18, 2.65, 9.01], [8.95, 9.01, 10.3], [8.13, 6.17, 8.25], [1.13, 2.05, 10.46], [3.93, 8.32, 0.93], [0.73, 1.43, 2.82], [1.59, 3.44, 4.26], [10.1, 0.39, 8.28], [9.9, 7.36, 2.3], [7.46, 3.78, 6.76], [4.36, 2.9, 6.08], [3.64, 9.02, 8.89], [0.42, 7.7, 5.16], [0.94, 8.42, 10.14], [4.95, 5.33, 7.83], [3.87, 1.17, 8.52], [3.25, 0.44, 0.78], [10.44, 5.17, 6.37], [2.1, 5.71, 2.04]], "Mg": [[6.64, 7.94, 2.81], [5.55, 6.21, 4.92], [5.99, 2.31, 1.26], [6.42, 10.11, 0.02], [2.34, 6.34, 7.9], [1.37, 2.78, 7.09], [3.3, 3.88, 10.14], [0.45, 0.2, 5.25]], "O": [[0.54, 0.99, 7.02], [9.77, 9.06, 5.52], [1.68, 9.07, 5.27], [5.25, 1.88, 4.82], [4.54, 10.44, 9.93], [7.04, 1.57, 10.3], [1.29, 6.85, 9.48], [8.68, 3.89, 3.71], [6.32, 5.82, 0.53], [1.89, 5.17, 3.68], [8.42, 10.32, 0.86], [0.65, 4.71, 8.0], [7.68, 2.23, 5.85], [9.69, 6.36, 5.16], [10.33, 9.42, 9.18], [6.02, 3.71, 2.65], [4.47, 1.27, 1.92], [8.98, 3.45, 0.74], [3.49, 9.65, 2.18], [0.47, 3.71, 5.6], [4.29, 5.8, 6.27], [4.4, 7.7, 9.79], [3.3, 2.4, 7.37], [5.11, 3.23, 10.22], [5.67, 3.72, 7.28], [5.72, 8.44, 1.14], [0.75, 7.8, 3.39], [8.38, 0.37, 8.01], [8.69, 5.01, 7.0], [3.18, 3.83, 5.15], [7.41, 8.46, 9.76], [10.17, 8.18, 0.76], [2.75, 7.34, 1.83], [3.23, 7.99, 7.47], [1.69, 1.58, 4.26], [7.4, 1.61, 2.81], [5.42, 6.36, 3.01], [5.65, 1.27, 7.96], [7.81, 3.14, 8.51], [8.76, 6.03, 2.63], [1.26, 3.77, 10.4], [1.4, 6.37, 6.1], [9.93, 0.45, 3.38], [9.15, 5.84, 9.62], [3.44, 7.23, 4.41], [6.38, 9.94, 3.28], [8.58, 8.57, 2.84], [3.95, 9.79, 4.72], [2.46, 9.26, 10.34], [7.22, 7.18, 4.74], [6.37, 6.2, 8.47], [6.87, 4.65, 5.16], [3.35, 10.31, 7.63], [2.76, 1.65, 9.89], [0.39, 5.71, 1.43], [0.51, 3.19, 2.69], [10.17, 1.63, 9.6], [6.89, 9.73, 6.02], [3.45, 4.81, 1.35], [3.54, 5.11, 8.74], [8.49, 7.67, 7.45], [1.48, 0.98, 1.32]], "Ti": [[8.15, 8.35, 5.89], [7.09, 0.75, 6.87], [0.31, 5.3, 9.74], [4.88, 0.38, 3.56], [7.06, 2.91, 3.99], [9.65, 4.32, 2.12], [2.62, 8.48, 3.51], [8.32, 10.37, 2.67], [5.26, 5.14, 1.76]]}}, "density": {"method": "The volume that VASP's r²SCAN+rVV10 gave after the learned potential's quench.", "known_error": "It was 4% from the measured density (root mean square) in 45 oxide glasses and dense films.", "g_per_cm3": 3.22}, "thermal_conductivity": {"method": "Calculated by the harmonic theory of Allen and Feldman, in r²SCAN+rVV10 without spin, by our plane-wave PAW DFT code. That relaxed the cell's atoms again at its volume, to 0.003 eV/Å, and found its force constants by perturbation theory, at 500 eV and Γ. They were interpolated to 4×4×4 wavevectors, with the long-ranged forces of the Born charges. A mode's diffusivity sums its couplings to the others by the heat flux, and we gave that sum's delta function a Gaussian's standard deviation of 1.4 meV, which is four spacings of the lower half of the modes. The modes have Bose–Einstein statistics, and the structure is frozen at every temperature. Anharmonicity, the long free paths of sound waves, any electrons' heat and a film's interfaces are left out.", "known_error": "It usually reads low, and it failed its check on films. For about 55 bulk oxide glasses at room temperature, it gave a median 0.8 of the measured value, and 0.65 to 1.1 for eight in ten. About a quarter of those were measured as diffusivities, which we multiplied by our own heat capacities. For 19 oxide and nitride films the median was 0.8 too, but that range was 0.5 to 1.6, and it predicted the changes between one laboratory's films no better than assuming none. In–Zn and In–Ga–Zn oxides read 0.45 to 0.75, and no oxide of Hf or Zr could be checked. Other temperatures are nearly unchecked, and the cold values can be much lower still, as Si₃N₄'s was at 100 K.", "at_300_k_w_per_m_k": 1.39, "along_x_y_and_z_at_300_k_w_per_m_k": [1.38, 1.33, 1.46], "by_temperature_w_per_m_k": {"100 K": 0.568, "150 K": 0.876, "200 K": 1.1, "250 K": 1.27, "300 K": 1.39, "400 K": 1.54, "500 K": 1.63, "600 K": 1.68}}, "dielectric_response": {"method": "Perturbation theory in r²SCAN+rVV10 by our DFT code, on a shifted 2×2×2 mesh, with the ions' part from the harmonic modes at Γ. One soft mode can dominate that part in a cell.", "known_error": "These weren't themselves checked against measurements. In 356 oxide cells both constants were a median 2% above those of a method in VASP, whose static constant erred by about 25% against measured oxides. That one was 1.6 to 1.8 times too high for five of nine films with much La or Zr, and only 0.4 to 0.6 of the four highest measured constants, those of Nb₂O₅, SrTa₂O₆, LaLuO₃ and a bismuth borate.", "electronic_dielectric_constant": 3.29, "static_dielectric_constant": 11.5, "mean_born_charges_e": {"Al": 2.88, "Mg": 2.08, "O": -1.98, "Ti": 4.11}}, "run_times": ["r²SCAN+rVV10 relaxation, perturbation theory with a field and Allen–Feldman sums in our DFT code (103 atoms): 479 s on 16 vCPUs (AMD EPYC)."]}